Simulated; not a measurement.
{"formula": "ScMgRhGa", "space_group": "F-43m", "property": "Bader charges", "method": {"name": "r²SCAN, with Bader's analysis of the density", "program": "our DFT code", "known_error": "In our tests on over 100 crystals, our DFT code's and VASP's mean charges of an element differed by 0.01 e in the median, and by about 0.3 e at most, in perchlorates, where our DFT code's match a calculation with all the electrons."}, "notes": ["A Bader charge is not an oxidation state: in a salt it's usually smaller, and in an alloy it also counts how the atoms share the space.", "Our own script averages the atoms' charges, and gives any maximum of the density on a bond between two like atoms of a non-metal or metalloid to those atoms.", "Electrons between the atoms, as in an electride, count as an atom's unless the density has a maximum there."], "values": {"mean_charges_e": {"Sc": 1.5, "Mg": 1.58, "Rh": -1.94, "Ga": -1.15}, "mean_basin_volumes_Å3": {"Sc": 10.8, "Mg": 5.6, "Rh": 27.4, "Ga": 23.2}}, "structure": {"cell": {"a": 6.444}, "sites": [["Sc", "4a", 0, 0, 0], ["Mg", "4b", 0.5, 0.5, 0.5], ["Rh", "4c", 0.25, 0.25, 0.25], ["Ga", "4d", 0.75, 0.75, 0.75]], "relaxed_in": "r²SCAN", "starting_structure": "a calculated one from the Alexandria database"}, "ground_state": {"method": "r²SCAN", "program": "our DFT code", "energy_above_hull_meV_per_atom": 114, "magnetic_order": "none"}, "run_times": {"this_property": ["Our DFT code, r²SCAN single point with Bader charges (4 atoms, 15×15×15 k-mesh): 13 s on 4 vCPUs (AMD EPYC)."]}}